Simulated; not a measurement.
{"formula": "Ti7Zn", "space_group": "I4/mmm", "property": "Bader charges", "method": {"name": "r²SCAN, with Bader's analysis of an all-electron density by linearised augmented plane waves (LAPW), on the structure that was relaxed by PAW", "program": "The DFT code, after a first analysis in the DFT code", "known_error": "LAPW is used since a first analysis by PAW showed a very flat density between the atoms. There a small change of the density can create, remove or multiply the electrons outside the atoms, and the DFT code warns that even a small error or strain can change an atom's charge by over 1 e. We give no figure for LAPW's own error, and these values are for one functional, one volume and one k-mesh, and for its default basis. A larger basis can still change or remove a faint maximum."}, "notes": ["Sites are numbered by element in the order of the structure's list, and are given only where an element's atoms differ by 0.05 e or more.", "A Bader charge is not an oxidation state: in a salt it's usually smaller, and in an alloy it also counts how the atoms share the space.", "Our own script averages the atoms' charges, and gives any maximum of the density on a bond between two like atoms of a non-metal or metalloid to those atoms.", "Electrons between the atoms, as in an electride, count as an atom's unless the density has a maximum there.", "The remaining notes are on the crystal's structure and ground state.", "r²SCAN can give a metal moments that are too large, or that the real one lacks, and can choose the wrong order."], "caution": "The crystal's structure or ground state is in some doubt; see the notes after the results.", "structure": {"cell": {"a": 4.064, "c": 16.296}, "sites": [["Ti", "2a", 0, 0, 0], ["Ti", "4e", 0, 0, 0.2485], ["Ti", "8g", 0, 0.5, 0.1243], ["Zn", "2b", 0, 0, 0.5]], "relaxed_in": "r²SCAN", "starting_structure": "a calculated one from the Alexandria database"}, "values": {"mean_charges_e": {"Ti": 0.23, "Zn": -1.59}, "charges_of_unlike_sites_e": {"Ti1": 0.3, "Ti2": 0.28, "Ti3": 0.18}, "mean_basin_volumes_Å3": {"Ti": 16.0, "Zn": 22.3}}, "ground_state": {"method": "r²SCAN", "program": "dft", "energy_above_hull_meV_per_atom": 44, "magnetic_order": "antiferromagnetic"}, "notes_on_the_results": {"notes": ["LAPW finds no maxima of the density that belong to no atom, but a small change of the density could create some.", "A run by PAW on the same build, with a cutoff of 700 eV, has no electrons outside the atoms, and the same charges within 0.01 e.", "The LAPW run was spin-polarised, and its cell of 16 atoms ended with an absolute magnetisation of 5.25 μB, for the first analysis's 4.93.", "The remaining notes are on the crystal's structure and ground state.", "In its magnetic order, a distortion strains the crystal by up to 0.2%, which is averaged out in the structure that is given."]}, "run_times": {"this_property": ["r²SCAN single point with Bader charges (16 atoms, 400 k-points, spin-polarised): 2.3 min on 16 vCPUs (AMD EPYC).", "r²SCAN all-electron LAPW single point with Bader charges (16 atoms, 400 k-points, spin-polarised): 6.8 min on 16 vCPUs (Intel Xeon).", "r²SCAN single point with Bader charges (16 atoms, 400 k-points, spin-polarised, 700 eV cutoff): 6.8 min on 4 vCPUs (Intel Xeon).", "Together these used 2.9 vCPU-hours."]}}